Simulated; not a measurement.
{"formula": "IrCu2Zn5", "space_group": "I4/mmm", "property": "orbital make-up of the electronic states", "method": {"name": "r²SCAN, with Löwdin's projections of the states", "program": "our DFT code", "known_error": "In our tests on 61 crystals, our DFT code and VASP agreed within 0.05 eV on a centre and 1 point on a share nine times in ten, but another choice of orbitals often changes a share by 10 to 60% of itself, and typically moves a centre by 0.1 eV, or by 0.3 for an early metal's d and 0.7 for a metal's p."}, "notes": ["Our DFT code projects the states on free atoms' orbitals, made orthogonal by Löwdin's method, and our own script averages over energy, so counts and shares are approximate.", "A shell's centre is the mean energy of the middle 80% of its filled states, over all its element's atoms, and its marks are the means around their 10% and 90% points. Its count includes its share of the bonds, so a formally empty shell has one too.", "In our tests against measurement (in arXiv:1505.05245 and arXiv:2007.11150), r²SCAN put the d states of Zn and Cd 1.6 to 3.2 eV too high.", "Energies are from the Fermi level, and states are counted down to −12 eV, or −17 for Zn 3d. A shell may have gaps between its marks, so its centre is a mean and needn't be a level. Weight in a distant band can pull a mark far out, and the centre too.", "Densities of states are of both spins, and are converged to about 5%, except beside narrow peaks and in dips. Those at the Fermi level are averaged over about 0.1 eV, so beside a steep edge they take in its tail.", "These states are calculated without spin–orbit coupling, which would split Ir 5d."], "caution": "Some of these results are doubtful; see the notes after them.", "values": {"filled_shells": {"Ir 5d": {"electrons_per_atom": 8.6, "centre_eV": -2.77, "lower_mark_eV": -5.7, "upper_mark_eV": -1.1}, "Cu 3d": {"electrons_per_atom": 9.8, "centre_eV": -3.49, "lower_mark_eV": -4.7, "upper_mark_eV": -2.7}, "Zn 3d": {"electrons_per_atom": 10.0, "centre_eV": -7.8, "lower_mark_eV": -8.4, "upper_mark_eV": -7.1}}, "states_at_the_fermi_level_per_eV_per_atom": 0.26, "mean_states_per_eV_per_atom_in_ranges_from_the_fermi_level": {"−1.5 to 0 eV": 0.34, "−0.3 to 0 eV": 0.26, "0 to 0.3 eV": 0.25, "0 to 1.5 eV": 0.25}, "shares_at_the_fermi_level_percent": {"Ir 5d": 24, "Cu 3d": 6, "Zn 3d": 2, "the rest": 69}, "states_at_the_fermi_level_per_eV_per_atom_of_its_element": {"Ir 5d": 0.49, "Cu 3d": 0.059, "Zn 3d": 0.008}}, "structure": {"cell": {"a": 3.85, "c": 14.044}, "sites": [["Ir", "2a", 0, 0, 0], ["Cu", "4e", 0, 0, 0.2466], ["Zn", "2b", 0, 0, 0.5], ["Zn", "8g", 0, 0.5, 0.1306]], "relaxed_in": "r²SCAN", "starting_structure": "a calculated one from the Alexandria database"}, "ground_state": {"method": "r²SCAN", "program": "our DFT code", "energy_above_hull_meV_per_atom": 20, "magnetic_order": "none"}, "notes_on_the_results": {"notes": ["Within 1.5 eV of the Fermi level the density of states, per eV and atom and averaged over about 0.1 eV, is highest (0.49) at −1.30 eV. Within 1.5 eV of the Fermi level it is lowest (0.21) at the upper end of that range.", "The rest of the states lies in shells that aren't named, such as most elements' outer s, or in no orbital, as between the atoms. At the Fermi level it is so large that the named shells are a poor description. Most metals' empty p shells aren't projected on, so their neighbours' counts and shares take in part of that weight."]}, "run_times": {"this_property": ["Our DFT code, r²SCAN single point with density of states (8 atoms, 10×10×10 k-mesh, 18×18×18 k-mesh for the density of states): 22 s on 16 vCPUs (AMD EPYC)."]}}